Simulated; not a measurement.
{"formula": "YbAgSb", "space_group": "Pnma", "property": "band gap", "method": {"name": "HSE06, without phonons or spin–orbit coupling, but for the values that name the coupling", "program": "dft", "known_error": "In our tests HSE06 closed several narrow gaps, of up to 0.3 eV, and an optical one of 0.75 eV. A zero can also be false where the real crystal has a lower symmetry."}, "notes": ["The remaining notes are on the crystal's structure and ground state.", "r²SCAN binds trivalent Yb too weakly, by about 0.6 eV for each Yb atom beyond its usual error, and divalent YbCl₂ by 0.4, in our tests against measurement."], "caution": "The crystal's structure or ground state is in some doubt; see the notes after the results.", "values": {"band_gap_eV": 0.0, "band_gap_with_spin_orbit_eV": 0.0}, "structure": {"cell": {"a": 7.574, "b": 4.526, "c": 8.511}, "sites": [["Yb", "4c", 0.0266, 0.25, 0.1969], ["Ag", "4c", 0.1399, 0.25, 0.566], ["Sb", "4c", 0.2511, 0.25, 0.8867]], "relaxed_in": "r²SCAN", "starting_structure": "a measured one from the Crystallography Open Database"}, "ground_state": {"method": "r²SCAN", "program": "dft", "energy_above_hull_meV_per_atom": 0, "band_gap_eV": 0.0, "band_gap_with_spin_orbit_eV": 0.0, "magnetic_order": "none"}, "notes_on_the_results": {"notes": ["When HSE06 is made self-consistent with spin–orbit coupling, there is still no gap.", "The remaining notes are on the crystal's structure and ground state.", "r²SCAN puts ytterbium's filled 4f states too high, which often closes a gap. In that functional the crystal's electrons nearly fill whole bands, so the real one may well be a semiconductor.", "Spin–orbit coupling takes the ground state's density of states at the Fermi level from 0.31 to 4.23 per eV per atom. So large a change may come from a sharp peak, and is then unreliable."]}, "run_times": {"this_property": ["HSE06 single point with band energies (12 atoms, 54 k-points, bands at 4 k-points): 3.4 min on 16 vCPUs (AMD EPYC).", "r²SCAN+SOC single point with band energies (12 atoms, 90 k-points, with a search for the band edges over many further k-points): 23 s on 16 vCPUs (AMD EPYC).", "HSE06+SOC single point with band energies (12 atoms, 54 k-points, bands at 2 k-points): 28 min on 16 vCPUs (AMD EPYC).", "Together these used 8.5 vCPU-hours."]}}